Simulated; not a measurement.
{"formula": "Au4Ga2Sn", "space_group": "Cmmm", "property": "Mössbauer parameters", "of": {"nucleus": "119Sn"}, "method": {"name": "r²SCAN", "program": "dft", "known_error": "In our tests its isomer shifts missed 27 measured ones by 0.12 mm/s on average, and its splittings were typically a quarter off, and too large for tin(II)."}, "notes": ["The parameters are for atoms at rest. Velocities are for the γ ray of 23.87 keV. The splitting has the sign of eQVzz, for the excited level's tabulated quadrupole moment Q of −132 mb (Stone, IAEA, INDC(NDS)-0833, 2021).", "The isomer shift is against CaSnO₃ or SnO₂, from the density at the nucleus by a straight line that is fitted to the measured shifts of 27 sites. How well it ranks similar crystals hasn't been tested.", "Spin–orbit coupling is left out, which can move the gradients at and beside Au and Sn. In our tests it moved some heavy elements' by next to nothing, and Bi's in Bi₂Se₃ by over half."], "values": {"sites": {"Sn": {"isomer_shift_mm_per_s": 2.83, "quadrupole_splitting_mm_per_s": 0.37, "Vzz_1e21_V_per_m2": -4.14, "asymmetry": 0.72, "Vzz_axis": "along a"}}}, "structure": {"cell": {"a": 7.6, "b": 10.097, "c": 3.562}, "sites": [["Au", "4g", 0.1949, 0, 0], ["Au", "4j", 0, 0.1951, 0.5], ["Ga", "4e", 0.25, 0.25, 0], ["Sn", "2c", 0.5, 0, 0.5]], "relaxed_in": "r²SCAN", "starting_structure": "a calculated one from the Alexandria database"}, "ground_state": {"method": "r²SCAN", "program": "dft", "energy_above_hull_meV_per_atom": 67, "magnetic_order": "none"}, "notes_on_the_results": {"notes": ["By Löwdin's projections, Sn's valence shell holds 1.74 s and 2.32 p electrons, of which the p orbital along the axis of Vzz holds 0.82 electrons, and the two across it 0.75 each on average. These counts move charge from anions to cations, so they compare only between sites with like neighbours, and to about 0.03 electron. In our tests an imbalance of under 0.2 electron followed the gradient poorly. In a few test crystals an s electron was worth about +3.6 mm/s of shift, and a p electron −0.4."]}, "run_times": {"this_property": ["r²SCAN single point with electric field gradients, 2 runs (7 atoms): 8 s (1,400 k-points) and 16 s (2,880 k-points) on 16 vCPUs (AMD EPYC).", "r²SCAN single point (7 atoms, 660 k-points): 23 s on 4 vCPUs (AMD EPYC).", "Together these used 7.9 vCPU-minutes."]}}